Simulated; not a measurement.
{"formula": "Ga5Al2", "space_group": "P4/mbm", "property": "relaxed structure and formation energy", "method": {"name": "r²SCAN", "program": "dft", "known_error": "On alloys and other crystals with few anions or none in our tests, it missed measured formation enthalpies by 0.05 eV per atom and volumes by 1.5% on average. Its competing phases and elements may have used any of our builds. Put on one zero, their energies agreed within 0.13 meV per atom in nine of ten, but about one magnetic run in fifty ended in another state."}, "notes": ["A learned potential took the relaxation's first steps, and DFT finished it. No distortion of lower symmetry was looked for, except any that an order of spins or orbitals brings, so the crystal may be unstable against one.", "The hull is built from a list of measured and predicted phases of these elements, in the same method. Most of those were relaxed by a learned potential and then loosely by DFT, which in a few left the potential's cell as it was.", "The states at the Fermi level are averaged over about 0.1 eV.", "A label such as Ga1 counts that element's sites, in the structure's order.", "The formation energy is relative to α-Ga and fcc Al."], "structure": {"cell": {"a": 9.339, "c": 2.791}, "sites": [["Ga", "2c", 0, 0.5, 0.5], ["Ga", "8j", 0.0609, 0.2045, 0.5], ["Al", "4g", 0.1817, 0.6817, 0]], "relaxed_in": "r²SCAN", "before_relaxation": {"source": "a calculated one from the Open Quantum Materials Database", "space_group": "P4/mbm", "cell": {"a": 9.509, "c": 2.833}, "sites": [["Ga", "2c", 0, 0.5, 0.5], ["Ga", "8j", 0.0662, 0.203, 0.5], ["Al", "4g", 0.1781, 0.6781, 0]]}}, "values": {"formation_energy_eV_per_atom": 0.094, "energy_above_hull_meV_per_atom": 94, "cohesive_energy_eV_per_atom": 2.96, "band_gap_eV": 0.0, "states_at_fermi_level_per_eV_per_atom": 0.34, "unenhanced_sommerfeld_coefficient_mJ_per_K2_per_mol_of_atoms": 0.8, "density_g_per_cm3": 5.49, "volume_Å3_per_atom": 17.39, "magnetic_order": "none", "dimensions_of_bonding": 3, "is_polar": false, "nearest_neighbours_Å": {"Ga–Al": 2.78}, "neighbours": {"Ga1": "4 Al at 2.78 Å and 6 Ga (2 at 2.79 and 4 at 2.82 Å)", "Ga2": "4 Al (2 at 2.79 and 2 at 2.87 Å) and 6 Ga (2 at 2.79, 3 at 2.82 and 1 at 3.10 Å)", "Al": "10 Ga (2 at 2.78, 4 at 2.79 and 4 at 2.87 Å) and 2 Al at 2.79 Å"}, "lowest_mixture_of_other_formulas": [{"formula": "Ga", "share_of_atoms": 0.714}, {"formula": "Al", "share_of_atoms": 0.286}], "energy_above_that_mixture_meV_per_atom": 94}, "notes_on_the_results": {"notes": ["Another structure of this formula, one from Alexandria in space group C2/c, lies 21 meV per atom above the crystal.", "No lower state came from starting with parallel or opposed spins."]}, "run_times": {"relaxation_and_ground_state": ["The learned potential PET-MAD, first guess at the structure, which DFT may not use (14 atoms): 14 s on 4 vCPUs (AMD EPYC).", "r²SCAN single point, 8 runs (14 atoms): from 9 s (126 k-points, light settings) to 41 s (126 k-points, spin-polarised, light settings) on 4 vCPUs (Intel Xeon), summing to 2.8 min.", "r²SCAN single point, 3 runs (28 atoms, 72 k-points, spin-polarised, light settings): 10 to 17 s each on 16 vCPUs, summing to 42 s.", "r²SCAN relaxation, 2 runs (14 atoms): 12 s (144 k-points, 6 steps) and 27 s (352 k-points, 16 steps) on 16 vCPUs (Intel Xeon).", "r²SCAN single point with band energies (14 atoms, 180 k-points, bands at 120 k-points): 11 s on 16 vCPUs (Intel Xeon).", "Together these used 36 vCPU-minutes."]}}